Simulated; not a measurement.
{"formula": "NiPt2", "space_group": "P2_1/c", "property": "orbital make-up of the electronic states", "method": {"name": "r²SCAN, with Löwdin's projections of the states", "program": "our DFT code", "known_error": "In our tests on 61 crystals, our DFT code and VASP agreed within 0.05 eV on a centre and 1 point on a share nine times in ten, but another choice of orbitals often changes a share by 10 to 60% of itself, and typically moves a centre by 0.1 eV, or by 0.3 for an early metal's d and 0.7 for a metal's p."}, "notes": ["Our DFT code projects the states on free atoms' orbitals, made orthogonal by Löwdin's method, and our own script averages over energy, so counts and shares are approximate.", "A shell's centre is the mean energy of the middle 80% of its filled states, over all its element's atoms, and its marks are the means around their 10% and 90% points. Its count includes its share of the bonds, so a formally empty shell has one too.", "Energies are from the Fermi level, and states are counted down to −12 eV. A shell may have gaps between its marks, so its centre is a mean and needn't be a level. Weight in a distant band can pull a mark far out, and the centre too.", "Densities of states are of both spins, and are converged to about 5%, except beside narrow peaks and in dips. Those at the Fermi level are averaged over about 0.1 eV, so beside a steep edge they take in its tail.", "The rest of the states lies in shells that aren't named, such as most elements' outer s, or in no orbital, as between the atoms. Most metals' empty p shells aren't projected on, so their neighbours' counts and shares take in part of that weight.", "These states are calculated without spin–orbit coupling, which would split Pt 5d.", "The remaining notes are on the crystal's structure and ground state.", "r²SCAN can give a metal moments that are too large, or that the real one lacks, and can choose the wrong order."], "caution": "The crystal's structure or ground state is in some doubt; see the notes after the results.", "values": {"filled_shells": {"Ni 3d": {"electrons_per_atom": 8.7, "centre_eV": -2.25, "lower_mark_eV": -4.4, "upper_mark_eV": -0.7}, "Pt 5d": {"electrons_per_atom": 9.0, "centre_eV": -3.59, "lower_mark_eV": -6.2, "upper_mark_eV": -0.9}}, "states_at_the_fermi_level_per_eV_per_atom": 0.85, "mean_states_per_eV_per_atom_in_ranges_from_the_fermi_level": {"−1.5 to 0 eV": 1.39, "−0.3 to 0 eV": 0.9, "0 to 0.3 eV": 0.87, "0 to 1.5 eV": 0.61}, "shares_at_the_fermi_level_percent": {"Pt 5d": 53, "Ni 3d": 38, "the rest": 9}, "states_at_the_fermi_level_per_eV_per_atom_of_its_element": {"Ni 3d": 0.97, "Pt 5d": 0.67}}, "structure": {"cell": {"a": 6.576, "b": 5.401, "c": 4.744, "beta": 90.73}, "sites": [["Ni", "4e", 0.1658, 0.1256, 0.4205], ["Pt", "4e", 0.1526, 0.6285, 0.4023], ["Pt", "4e", 0.4984, 0.1247, 0.7458]], "relaxed_in": "r²SCAN", "starting_structure": "a calculated one from the Alexandria database"}, "ground_state": {"method": "r²SCAN", "program": "our DFT code", "energy_above_hull_meV_per_atom": 39, "magnetic_order": "ferromagnetic"}, "notes_on_the_results": {"notes": ["Within 1.5 eV of the Fermi level the density of states, per eV and atom and averaged over about 0.1 eV, is highest (1.71) at −0.95 eV. Within 1.5 eV of the Fermi level it is lowest (0.28) at +1.30 eV.", "The remaining notes are on the crystal's structure and ground state.", "The crystal lies 39 meV per atom above another structure of this formula, one from Alexandria in space group I4/mmm."]}, "run_times": {"this_property": ["Our DFT code, r²SCAN single point with density of states (12 atoms, 336 k-points, 1,680-point k-mesh for the density of states, spin-polarised): 3.7 min on 16 vCPUs (Intel Xeon)."]}}